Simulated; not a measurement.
{"formula": "PbVO3Cl", "space_group": "Pnma", "property": "Bader charges", "method": {"name": "r²SCAN+rVV10, with Bader's analysis of the density", "program": "our DFT code", "known_error": "In our tests on over 100 crystals, our DFT code's and VASP's mean charges of an element differed by 0.01 e in the median, and by about 0.3 e at most, in perchlorates, where our DFT code's match a calculation with all the electrons."}, "notes": ["Sites are numbered by element in the order of the structure's list, and are given only where an element's atoms differ by 0.05 e or more.", "A Bader charge is not an oxidation state: in a salt it's usually smaller, and in an alloy it also counts how the atoms share the space.", "Our own script averages the atoms' charges, and gives any maximum of the density on a bond between two like atoms of a non-metal or metalloid to those atoms.", "The values leave out spin–orbit coupling.", "The remaining notes are on the crystal's structure and ground state.", "In our tests on thirteen oxides of pentavalent V, the gap in r²SCAN was from 13% narrower than the measured one to 30% wider, and more often wider."], "values": {"mean_charges_e": {"Pb": 1.47, "V": 2.28, "O": -1.03, "Cl": -0.65}, "charges_of_unlike_sites_e": {"O1": -0.88, "O2": -1.11}, "mean_basin_volumes_Å3": {"Pb": 21.0, "V": 6.9, "O": 13.6, "Cl": 24.5}}, "structure": {"cell": {"a": 10.026, "b": 5.247, "c": 7.093}, "sites": [["Pb", "4c", 0.1743, 0.25, 0.1051], ["V", "4c", 0.0287, 0.25, 0.5684], ["O", "4c", 0.1405, 0.25, 0.7313], ["O", "8d", 0.0894, 0.0061, 0.3875], ["Cl", "4c", 0.3951, 0.25, 0.4461]], "relaxed_in": "r²SCAN+rVV10", "starting_structure": "a calculated one from the Materials Project"}, "ground_state": {"method": "r²SCAN+rVV10", "program": "our DFT code", "energy_above_hull_meV_per_atom": 0, "magnetic_order": "none"}, "run_times": {"this_property": ["Our DFT code, r²SCAN+rVV10 single point with Bader charges (24 atoms, 108 k-points): 17 s on 16 vCPUs (AMD EPYC)."]}}